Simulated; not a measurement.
{"formula": "ZrPtSn", "space_group": "F-43m", "property": "relaxed structure and formation energy", "method": {"name": "r²SCAN", "program": "our DFT code", "known_error": "On alloys and other crystals with few anions or none in our tests, it missed measured formation enthalpies by 0.05 eV per atom and volumes by 1.5% on average. Its competing phases and elements may have used any of our builds. Put on one zero, their energies agreed within 0.13 meV per atom in nine of ten, but about one magnetic run in fifty ended in another state."}, "notes": ["A learned potential took the relaxation's first steps, and DFT finished it. No distortion of lower symmetry was looked for, except any that an order of spins or orbitals brings, so the crystal may be unstable against one.", "The values with spin–orbit coupling rest on a further run, with no atom moved. All the others leave it out.", "The hull is built from a list of measured and predicted phases of these elements, in the same method. Most of those were relaxed by a learned potential and then loosely by DFT, which in a few left the potential's cell as it was.", "In our tests the cohesive energies of 22 transition metals missed by 0.4 eV per atom on average, and a compound carries its elements' errors in proportion.", "The formation energy is relative to ω-Zr (lower in r²SCAN than its usual form), fcc Pt and grey Sn.", "Our list of phases has no other structure of this formula, so none was compared.", "The relaxed crystal is itself among the listed phases, one from the Materials Project.", "In an intermetallic compound, boride, carbide or silicide of a transition metal, the gap in r²SCAN can be too wide as well as too narrow.", "With spin–orbit coupling a gap in r²SCAN is usually too narrow, so it needn't be nearer the real one than the gap without."], "structure": {"cell": {"a": 6.378}, "sites": [["Zr", "4a", 0, 0, 0], ["Pt", "4c", 0.25, 0.25, 0.25], ["Sn", "4b", 0.5, 0.5, 0.5]], "relaxed_in": "r²SCAN", "before_relaxation": {"source": "a calculated one from the Materials Project", "space_group": "F-43m", "cell": {"a": 6.381}, "sites": [["Zr", "4a", 0, 0, 0], ["Pt", "4c", 0.25, 0.25, 0.25], ["Sn", "4b", 0.5, 0.5, 0.5]]}}, "values": {"formation_energy_eV_per_atom": -1.153, "energy_above_hull_meV_per_atom": 0, "cohesive_energy_eV_per_atom": 6.03, "band_gap_eV": 1.12, "gap_is_direct": false, "least_direct_gap_eV": 1.89, "density_g_per_cm3": 10.37, "volume_Å3_per_atom": 21.62, "magnetic_order": "none", "formation_energy_with_spin_orbit_eV_per_atom": -1.149, "band_gap_with_spin_orbit_eV": 0.98, "least_direct_gap_with_spin_orbit_eV": 1.9, "dimensions_of_bonding": 3, "is_polar": false, "nearest_neighbours_Å": {"Pt–Sn": 2.76, "Zr–Pt": 2.76}, "neighbours": {"Zr": "4 Pt at 2.76 Å and 6 Sn at 3.19 Å", "Pt": "4 Zr at 2.76 Å and 4 Sn at 2.76 Å", "Sn": "4 Pt at 2.76 Å and 6 Zr at 3.19 Å"}, "lowest_mixture_of_other_formulas": [{"formula": "Zr2Pt2Sn", "space_group": "P4_2/mnm", "share_of_atoms": 0.833, "formation_energy_eV_per_atom": -1.063, "structure_is_by_analogy": true}, {"formula": "Sn", "share_of_atoms": 0.167}], "energy_above_that_mixture_meV_per_atom": -267}, "repeats": [{"of": "relaxation and ground state", "report": ["VASP relaxed ZrPtSn again in r²SCAN, from our DFT code's structure but with its own starting spins, with VASP's own PAW files and energies of the elements. Our DFT code's values are in brackets.", "It has space group F-43m, with a = 6.378 Å (6.378 Å).", "Formation energy: −1.154 eV per atom (−1.153).", "Volume: 21.63 Å³ per atom (21.62).", "Gap: 1.12 eV (1.12)."], "run_times": {"this_calculation": ["The learned potential PET-OMat, finite-difference Hessian to precondition DFT's relaxation (3 atoms): 12 s on 4 vCPUs (AMD EPYC)."]}}], "notes_on_the_results": {"notes": ["No moments survive from a start with parallel spins.", "The band gap is indirect, from Γ to X. The least direct gap lies at X."]}, "run_times": {"relaxation_and_ground_state": ["Our DFT code, r²SCAN single point, 3 runs (3 atoms): from 4 s (5×5×5 k-mesh) to 8 s (8×8×8 k-mesh) on 4 vCPUs (AMD EPYC), summing to 19 s.", "Our DFT code, r²SCAN relaxation (3 atoms, 5×5×5 k-mesh, 3 steps): 5 s on 4 vCPUs (AMD EPYC).", "Our DFT code, r²SCAN single point with band energies, 2 runs (3 atoms, 5×5×5 k-mesh): 6 s (bands at 12 k-points) and 9 s (bands at 47 k-points) on 4 vCPUs (AMD EPYC).", "Our DFT code, r²SCAN+SOC single point with band energies, 2 runs (3 atoms, 5×5×5 k-mesh): 5 s (with a search for the band edges over many further k-points) and 7 s (bands at 9 k-points) on 4 vCPUs (AMD EPYC).", "Together these used 3.4 vCPU-minutes."]}}